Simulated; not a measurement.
{"formula": "Y3MgAl8", "space_group": "P3m1", "property": "relaxed structure and formation energy", "method": {"name": "r²SCAN", "program": "dft", "known_error": "On alloys and other crystals with few anions or none in our tests, it missed measured formation enthalpies by 0.05 eV per atom and volumes by 1.5% on average. Its competing phases and elements may have used any of our builds. Put on one zero, their energies agreed within 0.13 meV per atom in nine of ten, but about one magnetic run in fifty ended in another state."}, "notes": ["A learned potential took the relaxation's first steps, and DFT finished it. No distortion of lower symmetry was looked for, except any that an order of spins or orbitals brings, so the crystal may be unstable against one.", "The hull is built from a list of measured and predicted phases of these elements, in the same method. Most of those were relaxed by a learned potential and then loosely by DFT, which in a few left the potential's cell as it was.", "In our tests the cohesive energies of 22 transition metals missed by 0.4 eV per atom on average, and a compound carries its elements' errors in proportion.", "The states at the Fermi level are averaged over about 0.1 eV.", "A label such as Y1 counts that element's sites, in the structure's order.", "The formation energy is relative to hcp Y (ferromagnetic in r²SCAN, unlike the real metal; the moments lower that metal by about 40 meV per Y atom), hcp Mg and fcc Al."], "caution": "Some of these results are doubtful; see the notes after them.", "values": {"formation_energy_eV_per_atom": -0.425, "energy_above_hull_meV_per_atom": 32, "cohesive_energy_eV_per_atom": 3.99, "band_gap_eV": 0.0, "states_at_fermi_level_per_eV_per_atom": 0.55, "unenhanced_sommerfeld_coefficient_mJ_per_K2_per_mol_of_atoms": 1.3, "density_g_per_cm3": 3.55, "volume_Å3_per_atom": 19.75, "magnetic_order": "none", "dimensions_of_bonding": 3, "is_polar": true, "nearest_neighbours_Å": {"Al–Al": 2.69, "Y–Al": 3.19, "Mg–Al": 3.21}, "neighbours": {"Y1": "12 Al (3 at 3.19 and 9 at 3.23 Å), 1 Y at 3.32 Å and 3 Mg at 3.37 Å", "Y2": "12 Al (6 at 3.20, 3 at 3.25 and 3 at 3.29 Å) and 4 Y (1 at 3.32 and 3 at 3.42 Å)", "Y3": "12 Al (6 at 3.21, 3 at 3.24 and 3 at 3.27 Å), 1 Mg at 3.33 Å and 3 Y at 3.42 Å", "Mg": "12 Al (3 at 3.21, 6 at 3.22 and 3 at 3.23 Å) and 4 Y (1 at 3.33 and 3 at 3.37 Å)", "Al1": "6 Al (3 at 2.77 and 3 at 2.80 Å) and 6 Y (3 at 3.24 and 3 at 3.25 Å) [icosahedron]", "Al2": "6 Al (3 at 2.75 and 3 at 2.78 Å), 3 Mg at 3.23 Å and 3 Y at 3.23 Å [icosahedron]", "Al3": "6 Al (2 at 2.71, 1 at 2.78 and 3 at 2.80 Å), 5 Y (2 at 3.20, 2 at 3.23 and 1 at 3.27 Å) and 1 Mg at 3.21 Å [icosahedron]", "Al4": "6 Al at 2.69 to 2.82 Å, 4 Y (1 at 3.19, 2 at 3.21 and 1 at 3.29 Å) and 2 Mg at 3.22 Å [icosahedron]"}, "lowest_mixture_of_other_formulas": [{"formula": "YAl3", "space_group": "P6_3/mmc", "share_of_atoms": 0.667, "formation_energy_eV_per_atom": -0.468, "structure_is_from": "the Materials Project"}, {"formula": "YAl2", "space_group": "Fd-3m", "share_of_atoms": 0.25, "formation_energy_eV_per_atom": -0.581, "structure_is_from": "the Materials Project"}, {"formula": "Mg", "share_of_atoms": 0.083}], "energy_above_that_mixture_meV_per_atom": 32}, "structure": {"cell": {"a": 5.512, "c": 9.005}, "sites": [["Y", "1a", 0, 0, 0], ["Y", "1a", 0, 0, 0.3687], ["Y", "1b", "1/3", "2/3", 0.5068], ["Mg", "1b", "1/3", "2/3", 0.8764], ["Al", "1c", "2/3", "1/3", 0.442], ["Al", "1c", "2/3", "1/3", 0.9369], ["Al", "3d", 0.4971, 0.5029, 0.188], ["Al", "3d", 0.8371, 0.1629, 0.6906]], "relaxed_in": "r²SCAN", "before_relaxation": {"source": "a calculated one from the Alexandria database", "space_group": "P3m1", "cell": {"a": 5.559, "c": 8.952}, "sites": [["Y", "1a", 0, 0, 0], ["Y", "1a", 0, 0, 0.3689], ["Y", "1b", "1/3", "2/3", 0.5084], ["Mg", "1b", "1/3", "2/3", 0.8808], ["Al", "1c", "2/3", "1/3", 0.4431], ["Al", "1c", "2/3", "1/3", 0.9374], ["Al", "3d", 0.4962, 0.5038, 0.1889], ["Al", "3d", 0.8383, 0.1617, 0.6909]]}}, "notes_on_the_results": {"notes": ["Another structure of this formula, one from Alexandria in space group R3m, lies 9 meV per atom below the crystal. That structure has a formation energy of −0.434 eV per atom and 19.8 Å³ per atom, and is listed with 12 atoms in its primitive cell. On its own mesh of k-points, that structure's gap is zero in r²SCAN.", "No lower state came from starting with parallel or opposed spins."]}, "run_times": {"relaxation_and_ground_state": ["The learned potential PET-MAD, first guess at the structure, which DFT may not use (12 atoms): 8 s on 4 vCPUs (Intel Xeon).", "r²SCAN single point, 8 runs (12 atoms): from 11 s (196 k-points, light settings) to 34 s (196 k-points, spin-polarised, light settings) on 4 vCPUs (Intel Xeon), summing to 3.2 min.", "r²SCAN single point, 2 runs (24 atoms, 98 k-points, spin-polarised, light settings): 9 to 12 s each on 16 vCPUs (Intel Xeon).", "r²SCAN relaxation, 2 runs (12 atoms): 13 s (240 k-points, 5 steps) and 13 s (450 k-points, 4 steps) on 16 vCPUs (Intel Xeon).", "r²SCAN single point with band energies (12 atoms, 240 k-points, bands at 139 k-points): 10 s on 16 vCPUs (Intel Xeon).", "Together these used 29 vCPU-minutes."]}}